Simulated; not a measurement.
{"formula": "ScIBr2", "space_group": "C2/m", "property": "effective masses", "method": {"name": "r²SCAN+rVV10 without spin–orbit coupling or phonons, as the bare bands' conductivity masses, averaged over each edge's carriers at 300 K", "program": "The DFT code and BoltzTraP2 26.3.1", "known_error": "In our tests against HSE06 with spin–orbit coupling, r²SCAN's mean masses were 8% off for the electrons of 12 semiconductors and 13% off for the holes of nine, which were mostly too light."}, "notes": ["The layers lie in the ab plane.", "A carrier's mass is the harmonic mean over directions.", "The distance to the next band is the least at one k-point, among the states within 0.1 eV of the edge.", "Spin–orbit coupling on its heavy atoms can change the masses markedly.", "Coordinates of k are in the reciprocal axes of the conventional cell.", "The remaining notes are on the crystal's structure and ground state.", "The gap of a halide in r²SCAN+rVV10 is typically 25 to 35% too narrow, by our tests.", "With spin–orbit coupling a gap in r²SCAN+rVV10 is usually too narrow, so it needn't be nearer the real one than the gap without."], "structure": {"cell": {"a": 6.696, "b": 12.174, "c": 6.735, "beta": 105.77}, "sites": [["Sc", "4g", 0, 0.1702, 0], ["I", "4i", 0.2294, 0, 0.2605], ["Br", "8j", 0.2412, 0.3197, 0.2346]], "relaxed_in": "r²SCAN+rVV10", "starting_structure": "a calculated one, made by putting other elements into a structure from the Materials Project or the Crystallography Open Database and relaxing it with the learned potential PET-OMat"}, "values": {"electron_mass_mₑ": 1.8, "electron_masses_by_direction_mₑ": {"at 13° from [101]": 1.4, "along b": 1.6, "at 12° from [10−1]": 3.2}, "electron_mass_within_layers_mₑ": 1.7, "electron_density_of_states_mass_mₑ": 1.9, "effective_density_of_conduction_states_at_300_K_per_cm3": 6.6e+19, "conduction_bottom_at": "zone-boundary point k = (0, 1, 0)", "distance_to_the_next_conduction_band_eV": 0.04, "hole_mass_mₑ": 1.4, "hole_masses_by_direction_mₑ": {"at 7° from [101]": 0.87, "along b": 1.5, "at 6° from [10−1]": 2.7}, "hole_mass_within_layers_mₑ": 1.4, "hole_density_of_states_mass_mₑ": 1.6, "effective_density_of_valence_states_at_300_K_per_cm3": 4.9e+19, "valence_top_at": "Γ", "distance_to_the_next_valence_band_eV": 0.03}, "ground_state": {"method": "r²SCAN+rVV10", "program": "dft", "energy_above_hull_meV_per_atom": 5, "magnetic_order": "none"}, "run_times": {"this_property": ["r²SCAN+rVV10 single point with band energies, 6 runs (8 atoms, 36 k-points): from 8 s (bands at 64 k-points) to 14 s (bands at 320 k-points) on 16 vCPUs, summing to 63 s.", "BoltzTraP2, band interpolation and Boltzmann transport (8 atoms, 8 bands, 662 irreducible k-points): 29 s on 4 vCPUs (Intel Xeon).", "Together these used 19 vCPU-minutes."]}}